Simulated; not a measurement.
{"series": "X–H + H₂O → X–OH + H₂ (X is the site's own atom), at the dangling bond that H168 leaves in a stack of Si₃N₄ on the polar faces of Al₀.₂₅Ga₀.₇₅N, and in stacks of the same bonding, by the channel's share of Al", "what_changes": "the channel's share of Al", "about": "These values are gathered from the members' own records, and the series may have further members that aren't given here. A pair of members is compared in the methods that have both. The methods disagree on it if two put it in opposite orders, each by more than any stated margin, and it's otherwise too close to tell if one is within that margin. Signs are counted likewise. A percentage is null where the mean size is within the margin. Agreement between methods doesn't show that they're right.", "quantities": [{"quantity": "the barrier from the start, in eV", "methods_and_checks": ["Plane-wave PAW DFT, with waves that fade out about a cutoff of 510 eV and end at 561, the one k-point (¼, ¼, ¼) and 0.01 eV of Gaussian smearing. A learned potential proposed each route, and r²SCAN and HSE06 each relaxed its ends and its elastic band, unless a member's note says otherwise. The other hybrids are single points on HSE06's path, and the other functionals on r²SCAN's. Each member has its own lowest route, so the partner atoms can differ, as well as what the series changes. A route has a start and an end. Each is this route's own local minimum, with the reactants or the products side by side, and their lowest form can lie well under it. Against 10 measured activation energies of H₂'s reaction with dangling bonds and of the H's loss, with zero-point terms, HSE06 was 0.35 eV off on average (16% of their size). That missed our marks, but beat predicting no change between like cases. The others' mean misses were: HISS 0.36 eV (17%), r²SCAN 0.39 eV (18%). At the Si and Ge of a channel, its barriers counted from H₂ in the gas were on average 0.33 eV too low (21%), and its energies to free an H atom 0.48 eV too high (18%). Some of the measured barriers count from H₂ dissolved in the oxide, which could move that first error by 0.1 eV (6%) either way. Those are all in Si, SiGe, SiC or SiO₂, and no other material's, passivant's or step's energy was checked."], "members": [{"member": "0%: a dangling bond on Si, backed by three N, with GaN", "HSE06": 1.88, "HISS": 2.04, "r²SCAN": 1.83, "r²SCAN+rVV10": 1.82, "RPBE": 1.74}, {"member": "25%: a dangling bond on Si, backed by three N, with Al₀.₂₅Ga₀.₇₅N", "HSE06": 1.77, "HISS": 1.96, "r²SCAN": 1.73, "r²SCAN+rVV10": 1.72, "RPBE": 1.59}], "agreement": {"margin": 0.05, "all methods": {"on_each_member's_sign": {"agree": 2, "disagree": 0}, "on_each_pair's_order": {"agree": 1, "disagree": 0}}, "HISS against HSE06": {"on_each_member's_sign": {"agree": 2, "disagree": 0}, "on_each_pair's_order": {"agree": 1, "disagree": 0}, "mean_difference": 0.175, "mean_absolute_difference_as_percent_of_the_mean_size": 9.6, "mean_absolute_difference_in_changes_between_members_as_percent_of_their_mean_size": 27.3}, "r²SCAN against HSE06": {"on_each_member's_sign": {"agree": 2, "disagree": 0}, "on_each_pair's_order": {"agree": 1, "disagree": 0}, "mean_difference": -0.045, "mean_absolute_difference_as_percent_of_the_mean_size": 2.5, "mean_absolute_difference_in_changes_between_members_as_percent_of_their_mean_size": 9.1}, "r²SCAN+rVV10 against HSE06": {"on_each_member's_sign": {"agree": 2, "disagree": 0}, "on_each_pair's_order": {"agree": 1, "disagree": 0}, "mean_difference": -0.055, "mean_absolute_difference_as_percent_of_the_mean_size": 3.0, "mean_absolute_difference_in_changes_between_members_as_percent_of_their_mean_size": 9.1}, "RPBE against HSE06": {"on_each_member's_sign": {"agree": 2, "disagree": 0}, "on_each_pair's_order": {"agree": 1, "disagree": 0}, "mean_difference": -0.16, "mean_absolute_difference_as_percent_of_the_mean_size": 8.8, "mean_absolute_difference_in_changes_between_members_as_percent_of_their_mean_size": 36.4}}}, {"quantity": "the reverse barrier, in eV", "methods_and_checks": ["Plane-wave PAW DFT, with waves that fade out about a cutoff of 510 eV and end at 561, the one k-point (¼, ¼, ¼) and 0.01 eV of Gaussian smearing. A learned potential proposed each route, and r²SCAN and HSE06 each relaxed its ends and its elastic band, unless a member's note says otherwise. The other hybrids are single points on HSE06's path, and the other functionals on r²SCAN's. Each member has its own lowest route, so the partner atoms can differ, as well as what the series changes. A route has a start and an end. Each is this route's own local minimum, with the reactants or the products side by side, and their lowest form can lie well under it. Against 10 measured activation energies of H₂'s reaction with dangling bonds and of the H's loss, with zero-point terms, HSE06 was 0.35 eV off on average (16% of their size). That missed our marks, but beat predicting no change between like cases. The others' mean misses were: HISS 0.36 eV (17%), r²SCAN 0.39 eV (18%). At the Si and Ge of a channel, its barriers counted from H₂ in the gas were on average 0.33 eV too low (21%), and its energies to free an H atom 0.48 eV too high (18%). Some of the measured barriers count from H₂ dissolved in the oxide, which could move that first error by 0.1 eV (6%) either way. Those are all in Si, SiGe, SiC or SiO₂, and no other material's, passivant's or step's energy was checked."], "members": [{"member": "0%: a dangling bond on Si, backed by three N, with GaN", "HSE06": 1.5, "HISS": 1.68, "r²SCAN": 1.51, "r²SCAN+rVV10": 1.49, "RPBE": 1.38}, {"member": "25%: a dangling bond on Si, backed by three N, with Al₀.₂₅Ga₀.₇₅N", "HSE06": 1.45, "HISS": 1.63, "r²SCAN": 1.46, "r²SCAN+rVV10": 1.44, "RPBE": 1.32}], "agreement": {"margin": 0.05, "all methods": {"on_each_member's_sign": {"agree": 2, "disagree": 0}, "on_each_pair's_order": {"agree": 0, "disagree": 0, "too_close_to_tell": 1}}, "HISS against HSE06": {"on_each_member's_sign": {"agree": 2, "disagree": 0}, "on_each_pair's_order": {"agree": 0, "disagree": 0, "too_close_to_tell": 1}, "mean_difference": 0.18, "mean_absolute_difference_as_percent_of_the_mean_size": 12.2, "mean_absolute_difference_in_changes_between_members_as_percent_of_their_mean_size": 0.0}, "r²SCAN against HSE06": {"on_each_member's_sign": {"agree": 2, "disagree": 0}, "on_each_pair's_order": {"agree": 0, "disagree": 0, "too_close_to_tell": 1}, "mean_difference": 0.01, "mean_absolute_difference_as_percent_of_the_mean_size": 0.7, "mean_absolute_difference_in_changes_between_members_as_percent_of_their_mean_size": 0.0}, "r²SCAN+rVV10 against HSE06": {"on_each_member's_sign": {"agree": 2, "disagree": 0}, "on_each_pair's_order": {"agree": 0, "disagree": 0, "too_close_to_tell": 1}, "mean_difference": -0.01, "mean_absolute_difference_as_percent_of_the_mean_size": 0.7, "mean_absolute_difference_in_changes_between_members_as_percent_of_their_mean_size": 0.0}, "RPBE against HSE06": {"on_each_member's_sign": {"agree": 2, "disagree": 0}, "on_each_pair's_order": {"agree": 0, "disagree": 0, "too_close_to_tell": 1}, "mean_difference": -0.125, "mean_absolute_difference_as_percent_of_the_mean_size": 8.5, "mean_absolute_difference_in_changes_between_members_as_percent_of_their_mean_size": 20.0}}}, {"quantity": "the reaction energy, in eV", "methods_and_checks": ["Plane-wave PAW DFT, with waves that fade out about a cutoff of 510 eV and end at 561, the one k-point (¼, ¼, ¼) and 0.01 eV of Gaussian smearing. A learned potential proposed each route, and r²SCAN and HSE06 each relaxed its ends and its elastic band, unless a member's note says otherwise. The other hybrids are single points on HSE06's path, and the other functionals on r²SCAN's. Each member has its own lowest route, so the partner atoms can differ, as well as what the series changes. A route has a start and an end. Each is this route's own local minimum, with the reactants or the products side by side, and their lowest form can lie well under it. Against 10 measured activation energies of H₂'s reaction with dangling bonds and of the H's loss, with zero-point terms, HSE06 was 0.35 eV off on average (16% of their size). That missed our marks, but beat predicting no change between like cases. The others' mean misses were: HISS 0.36 eV (17%), r²SCAN 0.39 eV (18%). At the Si and Ge of a channel, its barriers counted from H₂ in the gas were on average 0.33 eV too low (21%), and its energies to free an H atom 0.48 eV too high (18%). Some of the measured barriers count from H₂ dissolved in the oxide, which could move that first error by 0.1 eV (6%) either way. Those are all in Si, SiGe, SiC or SiO₂, and no other material's, passivant's or step's energy was checked."], "members": [{"member": "0%: a dangling bond on Si, backed by three N, with GaN", "HSE06": 0.37, "HISS": 0.36, "r²SCAN": 0.32, "r²SCAN+rVV10": 0.33, "RPBE": 0.36}, {"member": "25%: a dangling bond on Si, backed by three N, with Al₀.₂₅Ga₀.₇₅N", "HSE06": 0.32, "HISS": 0.33, "r²SCAN": 0.27, "r²SCAN+rVV10": 0.28, "RPBE": 0.27}], "agreement": {"margin": 0.05, "all methods": {"on_each_member's_sign": {"agree": 2, "disagree": 0}, "on_each_pair's_order": {"agree": 0, "disagree": 0, "too_close_to_tell": 1}}, "HISS against HSE06": {"on_each_member's_sign": {"agree": 2, "disagree": 0}, "on_each_pair's_order": {"agree": 0, "disagree": 0, "too_close_to_tell": 1}, "mean_difference": 0.0, "mean_absolute_difference_as_percent_of_the_mean_size": 2.9, "mean_absolute_difference_in_changes_between_members_as_percent_of_their_mean_size": null}, "r²SCAN against HSE06": {"on_each_member's_sign": {"agree": 2, "disagree": 0}, "on_each_pair's_order": {"agree": 0, "disagree": 0, "too_close_to_tell": 1}, "mean_difference": -0.05, "mean_absolute_difference_as_percent_of_the_mean_size": 14.5, "mean_absolute_difference_in_changes_between_members_as_percent_of_their_mean_size": null}, "r²SCAN+rVV10 against HSE06": {"on_each_member's_sign": {"agree": 2, "disagree": 0}, "on_each_pair's_order": {"agree": 0, "disagree": 0, "too_close_to_tell": 1}, "mean_difference": -0.04, "mean_absolute_difference_as_percent_of_the_mean_size": 11.6, "mean_absolute_difference_in_changes_between_members_as_percent_of_their_mean_size": null}, "RPBE against HSE06": {"on_each_member's_sign": {"agree": 2, "disagree": 0}, "on_each_pair's_order": {"agree": 0, "disagree": 0, "too_close_to_tell": 1}, "mean_difference": -0.03, "mean_absolute_difference_as_percent_of_the_mean_size": 8.7, "mean_absolute_difference_in_changes_between_members_as_percent_of_their_mean_size": null}}}, {"quantity": "the top's height over the separated reactants, with the site neutral, any molecule in the gas and any carrier at the band edge of the material that each member names, in eV", "methods_and_checks": ["Plane-wave PAW DFT, with waves that fade out about a cutoff of 510 eV and end at 561, the one k-point (¼, ¼, ¼) and 0.01 eV of Gaussian smearing. A learned potential proposed each route, and r²SCAN and HSE06 each relaxed its ends and its elastic band, unless a member's note says otherwise. The other hybrids are single points on HSE06's path, and the other functionals on r²SCAN's. Each member has its own lowest route, so the partner atoms can differ, as well as what the series changes. A route has a start and an end. Each is this route's own local minimum, with the reactants or the products side by side, and their lowest form can lie well under it. Against 10 measured activation energies of H₂'s reaction with dangling bonds and of the H's loss, with zero-point terms, HSE06 was 0.35 eV off on average (16% of their size). That missed our marks, but beat predicting no change between like cases. The others' mean misses were: HISS 0.36 eV (17%), r²SCAN 0.39 eV (18%). At the Si and Ge of a channel, its barriers counted from H₂ in the gas were on average 0.33 eV too low (21%), and its energies to free an H atom 0.48 eV too high (18%). Some of the measured barriers count from H₂ dissolved in the oxide, which could move that first error by 0.1 eV (6%) either way. Those are all in Si, SiGe, SiC or SiO₂, and no other material's, passivant's or step's energy was checked."], "members": [{"member": "0%: a dangling bond on Si, backed by three N, with GaN", "HSE06": 1.93, "HISS": 1.97, "r²SCAN": 1.65, "r²SCAN+rVV10": 1.38, "RPBE": 2.4}, {"member": "25%: a dangling bond on Si, backed by three N, with Al₀.₂₅Ga₀.₇₅N", "HSE06": 1.87, "HISS": 1.92, "r²SCAN": 1.6, "r²SCAN+rVV10": 1.33, "RPBE": 2.33}], "agreement": {"margin": 0.05, "all methods": {"on_each_member's_sign": {"agree": 2, "disagree": 0}, "on_each_pair's_order": {"agree": 0, "disagree": 0, "too_close_to_tell": 1}}, "HISS against HSE06": {"on_each_member's_sign": {"agree": 2, "disagree": 0}, "on_each_pair's_order": {"agree": 0, "disagree": 0, "too_close_to_tell": 1}, "mean_difference": 0.045, "mean_absolute_difference_as_percent_of_the_mean_size": 2.4, "mean_absolute_difference_in_changes_between_members_as_percent_of_their_mean_size": 16.7}, "r²SCAN against HSE06": {"on_each_member's_sign": {"agree": 2, "disagree": 0}, "on_each_pair's_order": {"agree": 0, "disagree": 0, "too_close_to_tell": 1}, "mean_difference": -0.275, "mean_absolute_difference_as_percent_of_the_mean_size": 14.5, "mean_absolute_difference_in_changes_between_members_as_percent_of_their_mean_size": 16.7}, "r²SCAN+rVV10 against HSE06": {"on_each_member's_sign": {"agree": 2, "disagree": 0}, "on_each_pair's_order": {"agree": 0, "disagree": 0, "too_close_to_tell": 1}, "mean_difference": -0.545, "mean_absolute_difference_as_percent_of_the_mean_size": 28.7, "mean_absolute_difference_in_changes_between_members_as_percent_of_their_mean_size": 16.7}, "RPBE against HSE06": {"on_each_member's_sign": {"agree": 2, "disagree": 0}, "on_each_pair's_order": {"agree": 1, "disagree": 0}, "mean_difference": 0.465, "mean_absolute_difference_as_percent_of_the_mean_size": 24.5, "mean_absolute_difference_in_changes_between_members_as_percent_of_their_mean_size": 16.7}}}]}